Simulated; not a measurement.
{"formula": "Tl2SnSeS", "space_group": "P2_1/m", "property": "Bader charges", "method": {"name": "r²SCAN+rVV10, with Bader's analysis of the density", "program": "our DFT code", "known_error": "In our tests on over 100 crystals, our DFT code's and VASP's mean charges of an element differed by 0.01 e in the median, and by about 0.3 e at most, in perchlorates, where our DFT code's match a calculation with all the electrons."}, "notes": ["A Bader charge is not an oxidation state: in a salt it's usually smaller, and in an alloy it also counts how the atoms share the space.", "Our own script averages the atoms' charges, and gives any maximum of the density on a bond between two like atoms of a non-metal or metalloid to those atoms.", "The values leave out spin–orbit coupling.", "The remaining notes are on the crystal's structure and ground state.", "Without spin–orbit coupling, a narrow gap in r²SCAN+rVV10 of a compound of Sb, Te, Hg or Tl can be too wide as well as too narrow."], "structure": {"cell": {"a": 8.767, "b": 4.162, "c": 8.914, "beta": 111.43}, "sites": [["Tl", "2e", 0.1083, 0.25, 0.3282], ["Tl", "2e", 0.2389, 0.25, 0.8519], ["Sn", "2e", 0.4934, 0.25, 0.3582], ["Se", "2e", 0.5874, 0.25, 0.8554], ["S", "2e", 0.796, 0.25, 0.426]], "relaxed_in": "r²SCAN+rVV10", "starting_structure": "a calculated one from the Alexandria database"}, "values": {"mean_charges_e": {"Tl": 0.52, "Sn": 0.81, "Se": -0.87, "S": -0.98}, "mean_basin_volumes_Å3": {"Tl": 32.4, "Sn": 23.4, "Se": 34.0, "S": 27.3}}, "ground_state": {"method": "r²SCAN+rVV10", "program": "our DFT code", "energy_above_hull_meV_per_atom": 14, "magnetic_order": "none"}, "run_times": {"this_property": ["Our DFT code, r²SCAN+rVV10 single point with Bader charges (10 atoms, 144 k-points): 14 s on 16 vCPUs (Intel Xeon)."]}}